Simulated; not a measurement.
{"title": "Dissociative adsorption, on a free monolayer of h-BN: HfCl₄ dissociates at its bond to Cl", "sort": "dissociative adsorption", "process": "Steps of this sort occur in chemical vapour and atomic layer deposition. These molecules and this surface are one of many combinations that were calculated for comparison, and need not be a working process.", "equation": "HfCl₄ → HfCl₃* + Cl*", "notation": "A star marks what is bound to the surface.", "surface": "a free monolayer of h-BN", "molecules": ["HfCl₄, hafnium tetrachloride"], "series": [{"series": "on several surfaces: HfCl₄ dissociates at its bond to Cl", "what_changes": "the surface", "here": "a free monolayer of h-BN"}, {"series": "on a free monolayer of h-BN: MCl₄ dissociates at its bond to Cl", "what_changes": "the central atom M", "here": "Hf"}, {"series": "on a free monolayer of h-BN: HfL₄ dissociates at its bond to L", "what_changes": "the ligand L", "here": "Cl"}], "method": {"slab": "The sheet has the bulk crystal's lattice, and one atom is held so that it can't drift. The cell has r²SCAN+rVV10's own lattice constants. For this record DFT relaxed all but the 1 held atoms of the slab's 50 (B₂₅N₂₅), in a periodic cell of 12.50 by 12.50 Å at 120° (1.35 nm²) that is 20 Å high. Any DFT that went into making the slab beforehand, as for its lattice constants, was done in our DFT code, another plane-wave PAW code.", "dft": "Plane-wave PAW DFT in VASP 6.6.1, with a cutoff of 500 eV, the Γ point alone, Gaussian smearing of 0.01 eV and a dipole correction. Each gas is one molecule in a box, at the same cutoff. The PAW datasets are VASP's B_GW, Cl_h, Hf_sv_GW and N_GW_new, whose projectors are applied in real space on slabs. Structures were converged on r²SCAN+rVV10's own forces, to 0.03 eV/Å unless a doubt says otherwise, by our optimiser, in which a learned potential only chooses the next point. Each energy is then a single point from a fresh start, with its total moment held at a whole number. Where a closed shell on a slab had orbitals that polarise easily, or a narrow gap, a start with opposed moments was tried too, and a triplet if that won, if the gap was narrow or, in r²SCAN+rVV10, if one atom had filled and empty levels close together. A molecule with a small gap was tried at other total moments. Other methods began from r²SCAN+rVV10's moments, and on a slab kept an open shell's total. The lowest state is given, and that search can miss a lower one. The values in HSE06-D3(BJ), rev-vdW-DF2 and RPBE are such single points on r²SCAN+rVV10's structures, and not those methods' own minima or saddles. RPBE has no dispersion term, so can put a state that dispersion binds, as it does a large adsorbed molecule, far too high. Short launches in RPBE start each run, seed its spins, and print the charges of r²SCAN+rVV10's orbitals, which they then hold still. Their energies and forces, of which VASP can warn, aren't used.", "search": "Paths were searched with the potential PET-MAD (PET-MAD-S 1.6, learned from r²SCAN without spin), with D3(BJ) added. From 6 choices of reacting atoms it relaxed 160 poses with the bonds half made, tried to climb from 14 of them to saddles, and drove the bonds from 52 other starts, and found 36 paths, repeats included. The choices were of these sorts: with the molecule's Hf brought to an N atom bonded to three B, and its Cl to a B atom bonded to three N, across the bond between those; with the molecule's Hf brought to an N atom bonded to three B, and its Cl to a B atom bonded to three N. A second learned potential made 124 further searches for saddles and relaxed 200 poses of the adsorbed gas. The path that is given began as the second potential's proposal. 3 of the lowest paths were then tried in DFT. The record gives one that runs downhill from the gas if there is one, and otherwise the lowest, preferring those without side reactions. Each saddle has a negative curvature in DFT, and was followed down on both sides. A lower path, or another reaction altogether, may exist. Any barrier between the gas and the path's start wasn't searched for in DFT.", "zero_point_terms": "They are harmonic, from the vibrations of 12 atoms at and around the reacting bonds, with all the others held. Each is for r²SCAN+rVV10's own states, and needn't suit a method whose value is between others. DFT's are from central differences of 0.03 Å, which soften the turning of an X–H, so that a free H₂'s or HF's reads up to about 200i cm⁻¹. "}, "known_errors": ["This sort of step missed our check against measurements. Against 2 measured activation energies of water's and methanol's sticking on Si(001), with zero-point terms added, r²SCAN+rVV10 was off by 0.45 eV on average (123% of their mean size), and too low in each. On the same structures the error was 0.27 eV (74%) in HSE06-D3(BJ), 0.33 eV (92%) in rev-vdW-DF2, 0.15 eV (40%) in RPBE. An apparent activation energy of sticking is only a rough measure of the saddle's energy from the gas. No precursor was checked. These checks, and any counts of repeated searches, are from calculations in our DFT code, another code. On our DFT code's structures for 81 cases, VASP's barriers and energies differed from that code's by a mean 0.016 eV in r²SCAN+rVV10 (1.4% of their mean size), by 0.009 eV or less in HSE06-D3(BJ) and RPBE (under 1%), and by 0.031 eV in rev-vdW-DF2 (3%). In the 38 quickest of 64 cases that were repeated whole, r²SCAN+rVV10's values differed by a median 0.013 eV (1%). But three of those searches ended with another path or site, and had values up to fourfold, or 1.5 eV, apart.", "In 97 random steps of this kind, searched with one potential, a second search with twice the tries found a path more than 0.1 eV lower, or one with no barrier, in 16, where barriers averaged 0.9 eV. Three slower ones hadn't ended, and neither search can find a mechanism that wasn't among its routes.", "In our DFT code, a finer k-mesh moved barriers and reaction energies by under 0.01 eV on average (under 1%), and by 0.17 eV at most.", "Energies are electronic ones, extrapolated to no smearing, with no zero-point, thermal or entropy terms and no spin–orbit coupling. They hold for this slab and coverage, and the slab's size wasn't varied for this case."], "doubts": ["Some of these results are doubtful; see the notes after them."], "reacting_bonds": {"site_and_mechanism": "with the molecule's Hf brought to an N atom bonded to three B, and its Cl to a B atom bonded to three N", "bonds_to_form": ["Hf51–N27", "Cl52–B22"], "bonds_to_break": ["Hf51–Cl52"]}, "outcome": "One saddle was found on the path.", "values": [{"quantity": "barrier", "definition": "The energy of the saddle less that of the path's start.", "eV": {"r²SCAN+rVV10": 2.71, "HSE06-D3(BJ)": 2.75, "rev-vdW-DF2": 2.56, "RPBE": 3.26}, "agreement": "The slab's 3 methods with dispersion span 0.19 eV, or 7% of r²SCAN+rVV10's value.", "zero_point_term_to_add_eV": {"r²SCAN+rVV10": -0.01}}, {"quantity": "saddle's energy from the gas", "definition": "The energy of the saddle less that of the reactants apart. It's negative where the saddle lies below the gas's level.", "eV": {"r²SCAN+rVV10": 2.3, "HSE06-D3(BJ)": 2.24, "rev-vdW-DF2": 2.16, "RPBE": 3.52}, "agreement": "The slab's 3 methods with dispersion agree on the sign, and span 0.14 eV, or 6% of r²SCAN+rVV10's value. RPBE, without dispersion, has the same sign as r²SCAN+rVV10.", "zero_point_term_to_add_eV": {"r²SCAN+rVV10": 0.0}}, {"quantity": "reverse barrier", "definition": "The energy of the saddle less that of the path's end.", "eV": {"r²SCAN+rVV10": 0.17, "HSE06-D3(BJ)": 0.15, "rev-vdW-DF2": 0.16, "RPBE": 0.19}, "agreement": "The slab's 3 methods with dispersion span 0.02 eV, or 12% of r²SCAN+rVV10's value.", "zero_point_term_to_add_eV": {"r²SCAN+rVV10": 0.0}}, {"quantity": "largest rise", "definition": "Each method's own largest rise from one state to a later one, between the reactants and the products, among the states that it calculated. In r²SCAN+rVV10 it's from the path's start to the saddle.", "eV": {"r²SCAN+rVV10": 2.71, "HSE06-D3(BJ)": 2.75, "rev-vdW-DF2": 2.56, "RPBE": 3.52}, "agreement": "The slab's 3 methods with dispersion span 0.19 eV, or 7% of r²SCAN+rVV10's value.", "zero_point_term_to_add_eV": {"r²SCAN+rVV10": -0.01}}, {"quantity": "adsorption energy", "definition": "The energy of the path's start less that of the reactants apart. It's negative where the gas binds, before it reacts. Only places near the reacting sites were searched.", "eV": {"r²SCAN+rVV10": -0.41, "HSE06-D3(BJ)": -0.52, "rev-vdW-DF2": -0.4, "RPBE": 0.26}, "agreement": "The slab's 3 methods with dispersion agree on the sign, and span 0.12 eV, or 29% of r²SCAN+rVV10's value. RPBE, without dispersion, has the opposite sign to r²SCAN+rVV10.", "zero_point_term_to_add_eV": {"r²SCAN+rVV10": 0.0}}, {"quantity": "reaction energy", "definition": "The energy of the path's end less that of the reactants apart. It's negative where the step releases energy. The product is the minimum in which this path ends, and may not be the lowest.", "eV": {"r²SCAN+rVV10": 2.13, "HSE06-D3(BJ)": 2.09, "rev-vdW-DF2": 2.0, "RPBE": 3.34}, "agreement": "The slab's 3 methods with dispersion agree on the sign, and span 0.13 eV, or 6% of r²SCAN+rVV10's value. RPBE, without dispersion, has the same sign as r²SCAN+rVV10.", "zero_point_term_to_add_eV": {"r²SCAN+rVV10": -0.01}}], "rate_constants": {"about": "log₁₀ of rates in s⁻¹ over one saddle at one site, by harmonic transition-state theory. Each takes its method's energies, and r²SCAN+rVV10's quantum vibrations of the atoms that the zero-point terms cover, with those under 50 cm⁻¹ raised to that. The spread is that of the methods with dispersion. It isn't the whole error, since tunnelling, other paths, anharmonic motion and the other atoms' entropy are left out. None is given where a barrier is too low for the theory, or from a molecule that the method binds by under 3kT. They haven't been checked against measurements, and aren't rates of growth or etching.", "tables": [{"of": "From the gas over the saddle. It's for a free site and an ideal gas at 1 Torr, and holds while adsorbed molecules mostly desorb again. None is given where they would mostly fill the site.", "rates": [{"celsius": 100, "log10_per_second": {"r²SCAN+rVV10": -31.7, "HSE06-D3(BJ)": -30.8, "rev-vdW-DF2": -29.8, "RPBE": -48.2}, "spread_in_decades": 1.9}, {"celsius": 200, "log10_per_second": {"r²SCAN+rVV10": -25.0, "HSE06-D3(BJ)": -24.3, "rev-vdW-DF2": -23.5, "RPBE": -38.0}, "spread_in_decades": 1.5}, {"celsius": 300, "log10_per_second": {"r²SCAN+rVV10": -20.6, "HSE06-D3(BJ)": -20.0, "rev-vdW-DF2": -19.4, "RPBE": -31.3}, "spread_in_decades": 1.2}, {"celsius": 400, "log10_per_second": {"r²SCAN+rVV10": -17.5, "HSE06-D3(BJ)": -17.0, "rev-vdW-DF2": -16.4, "RPBE": -26.6}, "spread_in_decades": 1.1}]}, {"of": "From the path's start over the saddle. The molecule can desorb instead, so this doesn't rank gases by how readily they react.", "rates": [{"celsius": 100, "log10_per_second": {"r²SCAN+rVV10": -25.0, "HSE06-D3(BJ)": -25.5, "rev-vdW-DF2": -23.0, "RPBE": null}, "spread_in_decades": 2.5}, {"celsius": 200, "log10_per_second": {"r²SCAN+rVV10": -17.3, "HSE06-D3(BJ)": -17.8, "rev-vdW-DF2": -15.7, "RPBE": null}, "spread_in_decades": 2.1}, {"celsius": 300, "log10_per_second": {"r²SCAN+rVV10": -12.3, "HSE06-D3(BJ)": -12.7, "rev-vdW-DF2": -11.0, "RPBE": null}, "spread_in_decades": 1.7}, {"celsius": 400, "log10_per_second": {"r²SCAN+rVV10": -8.8, "HSE06-D3(BJ)": -9.1, "rev-vdW-DF2": -7.7, "RPBE": null}, "spread_in_decades": 1.4}]}, {"of": "Backwards from the path's end over the saddle.", "rates": [{"celsius": 100, "log10_per_second": {"r²SCAN+rVV10": 9.8, "HSE06-D3(BJ)": 10.0, "rev-vdW-DF2": 9.8, "RPBE": 9.5}, "spread_in_decades": 0.2}, {"celsius": 200, "log10_per_second": {"r²SCAN+rVV10": 10.3, "HSE06-D3(BJ)": 10.5, "rev-vdW-DF2": 10.3, "RPBE": 10.1}, "spread_in_decades": 0.2}, {"celsius": 300, "log10_per_second": {"r²SCAN+rVV10": 10.6, "HSE06-D3(BJ)": 10.7, "rev-vdW-DF2": 10.6, "RPBE": 10.4}, "spread_in_decades": 0.1}, {"celsius": 400, "log10_per_second": {"r²SCAN+rVV10": 10.8, "HSE06-D3(BJ)": 10.9, "rev-vdW-DF2": 10.8, "RPBE": 10.6}, "spread_in_decades": 0.1}]}]}, "notes": ["The first search's path had its top at +2.30 eV from the reactants apart in r²SCAN+rVV10, and a saddle at which none of the step's bonds was clearly changing. So the search was repeated from another seed. That gave a path whose saddles and end reach +2.30 eV, and whose last energy, with any further reactions, is +2.13 eV. It was less sound or not clearly better, so this record gives the first. The first's last energy is +2.13 eV.", "HSE06-D3(BJ)'s exact exchange is on VASP's coarser grid (PRECFOCK = Fast). "], "states": {"about": "All of these are r²SCAN+rVV10's, unless a key names another method. An atom's number is its place in the cell, and a bonded neighbour is any atom within about 1.3 times the sum of the covalent radii, which at a saddle can be a mere contact. Energies count from the surface before the step, with any arriving gas far away. An imaginary wavenumber is from DFT's curvature along a direction that the optimiser's model gave, so its size is roughly a lower limit. Stiff vibrations are the harmonic ones above 1300 cm⁻¹, of the atoms around the reacting bonds alone. A slab's gap and edges are those of the whole thin slab at its k-points, surface states and underside included, so they aren't the material's own. Where a molecule has no bound empty level, its LUMO is a state of its box. The dipole is the whole cell's, and is positive where its positive end is on top. Bader's charges are from VASP's smooth valence density, in basins that critic2 found, and in tests lay up to 0.23 e from those of our DFT code (about 6% of Si's, and 10% of H's). ", "in_order": [{"state": "the surface before the step", "is": "a minimum", "stiff_vibrations_per_cm": [1339, 1354, 1373], "bonded_neighbours_Å": {"B22": "N42 1.44, N48 1.44, N47 1.44", "N27": "B1 1.44, B2 1.44, B7 1.44"}, "bader_charges_e": {"B22": 2.26, "N27": -2.26}, "gap_eV": {"r²SCAN+rVV10": 5.6, "HSE06-D3(BJ)": 6.08}, "band_edges_from_the_vacuum_eV": {"r²SCAN+rVV10": {"highest_filled": -6.42, "lowest_empty": -0.82}, "HSE06-D3(BJ)": {"highest_filled": -7.0, "lowest_empty": -0.92}}, "dipole_e_Å": 0.0}, {"state": "the arriving gas", "is": "a molecule of HfCl₄", "lengths_Å": {"Hf51–Cl52": 2.3}, "bonded_neighbours_Å": {"Hf51": "Cl55 2.30, Cl54 2.30, Cl53 2.30, Cl52 2.30", "Cl52": "Hf51 2.30"}, "bader_charges_e": {"Hf51": 2.32, "Cl52": -0.58}, "homo_lumo_gap_eV": {"r²SCAN+rVV10": 5.87, "HSE06-D3(BJ)": 6.8}}, {"state": "the path's start", "is": "a minimum", "energy_eV": -0.41, "lengths_Å": {"Hf51–N27": 4.88, "Cl52–B22": 6.49, "Hf51–Cl52": 2.3}, "stiff_vibrations_per_cm": [1338, 1353, 1370], "bonded_neighbours_Å": {"B22": "N42 1.44, N48 1.44, N47 1.45", "N27": "B2 1.44, B7 1.44, B1 1.44", "Hf51": "Cl52 2.30, Cl54 2.30, Cl53 2.30, Cl55 2.30", "Cl52": "Hf51 2.30"}, "bader_charges_e": {"B22": 2.25, "N27": -2.25, "Hf51": 2.33, "Cl52": -0.58, "sum over the atoms from the gas": 0.0}, "gap_eV": {"r²SCAN+rVV10": 3.64, "HSE06-D3(BJ)": 4.54}, "dipole_e_Å": -0.04}, {"state": "the saddle", "is": "a saddle", "energy_eV": 2.3, "lengths_Å": {"Hf51–N27": 2.43, "Cl52–B22": 2.01, "Hf51–Cl52": 4.32}, "angles_deg": {"Cl52–Hf51–N27": 78, "Hf51–Cl52–B22": 88}, "stiff_vibrations_per_cm": [1393], "bonded_neighbours_Å": {"B22": "N42 1.50, N48 1.51, N47 1.53, Cl52 2.01", "N27": "B1 1.46, B7 1.48, B2 1.50, Hf51 2.43", "Hf51": "Cl55 2.29, Cl53 2.29, Cl54 2.31, N27 2.43, N26 2.63, B1 2.45", "Cl52": "B22 2.01"}, "bader_charges_e": {"B22": 2.23, "N27": -2.24, "Hf51": 2.31, "Cl52": -0.73, "sum over the atoms from the gas": -0.07}, "gap_eV": {"r²SCAN+rVV10": 2.47, "HSE06-D3(BJ)": 3.33}, "dipole_e_Å": -0.78, "other_bonds_since_the_reactants": "N26–Hf51 formed"}, {"state": "the path's end", "is": "a minimum", "energy_eV": 2.13, "lengths_Å": {"Hf51–N27": 2.48, "Cl52–B22": 2.02, "Hf51–Cl52": 5.13}, "stiff_vibrations_per_cm": [1398], "bonded_neighbours_Å": {"B22": "N42 1.51, N48 1.51, N47 1.52, Cl52 2.02", "N27": "B7 1.46, B1 1.47, B2 1.50, Hf51 2.48", "Hf51": "Cl53 2.29, Cl55 2.30, Cl54 2.31, N27 2.48, N26 2.53, N32 2.56", "Cl52": "B22 2.02"}, "bader_charges_e": {"B22": 2.23, "N27": -2.24, "Hf51": 2.33, "Cl52": -0.74, "sum over the atoms from the gas": -0.07}, "gap_eV": {"r²SCAN+rVV10": 2.37, "HSE06-D3(BJ)": 3.24}, "dipole_e_Å": -0.74, "other_bonds_since_the_reactants": "N26–Hf51 and N32–Hf51 formed"}]}, "structures": {"about": "Positions in Å of the reacting groups and the atoms that hold them, with the vacuum along +z. The slab is periodic in its plane, so two bonded atoms may be printed a cell apart. The minima and saddles are r²SCAN+rVV10's.", "the path's start": "B1 12.50 1.44 6.03; B2 11.25 3.61 6.00; B7 13.75 3.61 6.02; B22 8.75 3.61 5.99; N26 13.75 0.72 6.05; N27 12.50 2.89 5.99; N32 15.00 2.89 6.04; N42 7.50 2.89 5.98; N47 10.00 2.89 6.03; N48 8.75 5.05 5.99; Hf51 9.96 3.69 10.07; Cl52 9.96 3.68 12.37; Cl53 8.12 2.51 9.35; Cl54 11.91 2.70 9.35; Cl55 9.86 5.88 9.36", "the saddle": "B1 12.50 1.44 6.03; B2 11.23 3.63 6.33; B7 13.79 3.64 6.25; B22 8.76 3.62 6.80; N26 13.75 0.74 6.24; N27 12.52 2.88 6.31; N32 15.02 2.90 6.25; N42 7.50 2.89 6.41; N47 10.03 2.89 6.38; N48 8.77 5.08 6.41; Hf51 12.72 1.73 8.45; Cl52 8.84 3.58 8.81; Cl53 11.08 0.50 9.47; Cl54 14.63 0.81 9.36; Cl55 12.71 3.78 9.46", "the path's end": "B1 12.50 1.44 6.03; B2 11.25 3.64 6.19; B7 13.79 3.66 6.04; B22 8.78 3.62 6.56; N26 13.79 0.75 6.20; N27 12.56 2.90 6.23; N32 15.03 2.90 6.20; N42 7.52 2.90 6.15; N47 10.05 2.90 6.17; N48 8.78 5.09 6.19; Hf51 13.74 2.18 8.29; Cl52 8.80 3.57 8.58; Cl53 11.96 1.06 9.20; Cl54 15.61 1.15 9.15; Cl55 13.74 4.28 9.23"}, "notes_on_the_results": {"doubts": ["At the saddle none of the step's own bonds is clearly forming or breaking: each is either well beyond a bond's length or little changed by the unstable mode, in which Cl54 moves most. So it's either a very loose saddle or that of another motion on the way, such as a group's turning. Values that rest on it are this path's, and a better path may lie lower."]}, "run_times": ["search for the step's paths with the learned potential PET-MAD and D3(BJ), 2 runs (55 atoms): 2,103 to 3,609 s each on 16 vCPUs (AMD EPYC).", "first guesses at the step's saddles with the learned potential PET-MAD and D3(BJ), 2 runs (55 atoms): 147 s each on 16 vCPUs (AMD EPYC, Intel Xeon).", "searches for saddles and their ends with a learned potential, and not DFT, 6 runs (55 atoms): 5 to 78 s each on one shared H100.", "turning groups about their bonds, with no energies, 2 runs: 2 s each on 4 vCPUs (AMD EPYC).", "relaxations with a learned potential, and not DFT, 3 runs (55 atoms): 5 to 65 s each on one shared H100.", "checks of the proposed structures with the learned potential PET-MAD and D3(BJ), 2 runs (55 atoms): 69 to 75 s each on 8 vCPUs (AMD EPYC).", "r²SCAN+rVV10 relaxation in VASP, with the learned potential PET-MAD choosing the steps, 7 runs (50 to 55 atoms): 145 to 911 s each on 32 vCPUs (AMD EPYC, Intel Xeon).", "r²SCAN+rVV10 single point in VASP, after a rough start in RPBE, 13 runs (50 to 55 atoms): 143 to 683 s each on 32 vCPUs (AMD EPYC, Intel Xeon).", "r²SCAN+rVV10 relaxation of a molecule in VASP, with the learned potential PET-MAD choosing the steps (5 atoms): 147 s on 8 vCPUs (AMD EPYC).", "r²SCAN+rVV10 single point of a molecule in VASP, after a rough start in RPBE (5 atoms): 165 s on 8 vCPUs (AMD EPYC).", "r²SCAN+rVV10 search for saddles and their ends in VASP, with the learned potential PET-MAD choosing the steps, 2 runs (55 atoms): 4,021 to 4,583 s each on 32 vCPUs (AMD EPYC).", "search for the lowest product with the learned potential PET-MAD and D3(BJ) (55 atoms): 173 s on 16 vCPUs (AMD EPYC).", "rev-vdW-DF2 single point of a molecule in VASP, after a rough start in RPBE (5 atoms): 198 s on 8 vCPUs (AMD EPYC).", "RPBE single point of a molecule in VASP, after a rough start in RPBE (5 atoms): 29 s on 8 vCPUs (Intel Xeon).", "HSE06-D3(BJ) single point of a molecule in VASP, after a rough start in RPBE (5 atoms): 45 s on 8 vCPUs (Intel Xeon).", "rev-vdW-DF2 single point in VASP, after a rough start in RPBE, 7 runs (50 to 55 atoms): 212 to 664 s each on 16 vCPUs (AMD EPYC, Intel Xeon).", "RPBE single point in VASP, after a rough start in RPBE, 7 runs (50 to 55 atoms): 99 to 473 s each on 16 vCPUs (AMD EPYC, Intel Xeon).", "HSE06-D3(BJ) single point in VASP, after a rough start in RPBE, 7 runs (50 to 55 atoms): 156 to 607 s each on 32 vCPUs (AMD EPYC, Intel Xeon).", "r²SCAN+rVV10 force constants by finite differences in VASP, 7 runs (50 to 55 atoms): 1,010 to 3,178 s each on 32 vCPUs (AMD EPYC, Intel Xeon).", "r²SCAN+rVV10 force constants by finite differences in VASP (5 atoms): 1,186 s on 8 vCPUs (Intel Xeon)."]}